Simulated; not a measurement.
{"formula": "KAg2UCl8", "space_group": "P-1", "property": "magnetic ground state among collinear orders", "method": {"name": "r²SCAN+U (U = 1 eV on uranium)", "program": "dft", "known_error": "On oxides and halides of Ce and uranium we have tested it on only two measured magnets, which are too few to give its error."}, "notes": ["The moments are spins alone, and a site's is that within a sphere whose radius is about 0.4 of its atom's shortest bond.", "A label such as Cl1 counts that element's sites, in the structure's order.", "The values with spin–orbit coupling rest on a further run, with no atom moved and the spins started along c. All the others leave it out. A small change in an actinide's spin doesn't show that the coupling matters little.", "The moments on uranium are the spins alone, without the orbital moment, which opposes the spin and is usually as large or larger. The real moments on uranium, and their order, may be quite different, or they may vanish.", "In our tests on UO₂, CeO₂ and CeF₃, the gap in r²SCAN+U was about 1 to 3 eV too narrow (against the measured gaps in Chen and Kaltsoyannis, J. Phys. Chem. C 126, 11426, 2022; Lukens et al., Chemical Science, 2023; and Itoh et al., Journal of Luminescence, 2009)."], "caution": "Some of these results are doubtful; see the notes after them.", "structure": {"cell": {"a": 6.298, "b": 6.958, "c": 9.175, "alpha": 110.11, "beta": 92.49, "gamma": 97.95}, "sites": [["K", "1a", 0, 0, 0], ["Ag", "2i", 0.4687, 0.3321, 0.8157], ["U", "1b", 0, 0, 0.5], ["Cl", "2i", 0.1012, 0.7505, 0.2429], ["Cl", "2i", 0.1572, 0.8053, 0.6525], ["Cl", "2i", 0.3583, 0.2396, 0.5298], ["Cl", "2i", 0.4481, 0.2652, 0.0645]], "relaxed_in": "r²SCAN+U (U = 1 eV on uranium)", "starting_structure": "a calculated one from the Alexandria database"}, "values": {"magnetic_order": "ferromagnetic", "kind_of_order_is_decided_in_this_method": false, "net_moment_μB_per_formula_unit": 1.0, "magnetisation_T": 0.031, "site_moments_μB": {"U": 1.15, "Cl1": -0.04, "Cl2": -0.04, "Cl3": -0.04}, "with_spin_orbit": {"sizes_of_spin_moments_μB": {"U": 1.05}, "net_spin_moment_μB_per_formula_unit": 0.94}, "without_it_on_the_same_k_points": {"sizes_of_spin_moments_μB": {"U": 1.15}, "net_spin_moment_μB_per_formula_unit": 1.0}}, "ground_state": {"method": "r²SCAN+U", "program": "dft", "energy_above_hull_meV_per_atom": 64}, "notes_on_the_results": {"notes": ["The lowest orders that were compared lie within 1 meV per magnetic atom of each other, so in this method the crystal would order only below about 10 K, if at all, unless other pairs of spins couple more strongly.", "The magnetic order is undecided, since the lowest states are too close to rank with confidence. One of them has opposed spins and no net moment, and the values are for another.", "This is the lowest state found from nine collinear starts. With the full k-points, and relaxed only where that promised a gain, the best other state, in which the share of U–U pairs that are opposed is none at 6.30 Å, all at 6.96 Å and none at 9.18 Å, lies within 0.1 meV per U of it. The gap depends on the order: in r²SCAN+U and on the same k-points, another state, with opposed spins and no net moment, has a gap that is 0.05 eV wider.", "The electrons with a U may settle in several states, and this is the lowest that a search found in this cell."]}}